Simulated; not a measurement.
{"formula": "SrCa3Te4", "space_group": "Cmmm", "property": "point defect", "of": {"defect": "F on Te's site", "site": ["Te", "4h", 0.2586, 0, 0.5]}, "method": {"name": "HSE06 supercell at one k-point, with the atoms held where r²SCAN+rVV10 left them after a search in PBEsol, and corrected for its size", "program": "VASP 6.6.1, with our DFT code for the band gap and the permittivities, and pydefect 0.10.1 for the correction"}, "notes": ["Only the nearest neighbours are listed, so longer bonds may be left out.", "A shallow level's depth isn't the hybrid's own, since the model takes its mass and permittivity from the study in r²SCAN.", "The remaining notes are on the crystal's structure and ground state.", "The gap in r²SCAN+rVV10 is typically 20 to 30% too narrow, by our tests.", "With spin–orbit coupling a gap in r²SCAN+rVV10 is usually too narrow, so it needn't be nearer the real one than the gap without."], "caution": "Some of these results are doubtful; see the notes after them.", "values": {"host_band_gap_eV": 2.31, "stable_charges": [1, 0], "transition_levels": [{"charges": "+1/0", "above_valence_band_eV": 2.27, "below_conduction_band_eV": 0.04, "kind": "shallow donor"}]}, "structure": {"cell": {"a": 9.095, "b": 12.858, "c": 4.545}, "sites": [["Sr", "2a", 0, 0, 0], ["Ca", "2b", 0.5, 0, 0], ["Ca", "4f", 0.25, 0.25, 0.5], ["Te", "4h", 0.2586, 0, 0.5], ["Te", "4i", 0, 0.2543, 0]], "relaxed_in": "r²SCAN+rVV10", "starting_structure": "a calculated one from the Alexandria database"}, "ground_state": {"method": "r²SCAN+rVV10", "program": "our DFT code", "energy_above_hull_meV_per_atom": 9, "magnetic_order": "none"}, "notes_on_the_results": {"notes": ["Charges from +1 to −1 were calculated, in a supercell of 48 atoms whose images lie 12.0 Å apart. There, at one mean-value k-point, away from Γ, VASP relaxed twelve defect structures with PBEsol, and then, with r²SCAN+rVV10, the best at each charge that the defect held. A relaxation stops, often at its first step in the second functional, once it is predicted to gain under 4 meV more in the first or 8 meV in the second, and that gain is counted. One that runs out of steps may have up to 50 meV left. The size correction (after Kumagai and Oba) uses a static permittivity of 11.2. Of two sites it is on the one that is lowest at a charge of +1, by 0.08 eV in PBEsol. Its other charges were started only there, and on another site its levels may differ.", "VASP then ran HSE06 on two of the defect's structures and on the perfect cell, with the atoms held. Those are the states that were stable in r²SCAN or might become so, and the hybrid hasn't tested any other charge. The valence-band top is the perfect cell's highest level, moved by r²SCAN's step from its k-point to the true top, and the gap of 2.3 eV is HSE06's by our DFT code. These values leave out spin–orbit coupling, which narrows the ground state's gap by 0.27 eV.", "As the Fermi level rises through the gap, the defect's charge goes from +1 to 0. (+1/0) is shallow: no deeper state of its electron was found, and a hydrogen-like model with a calculated band mass of 0.39 free-electron masses binds it by roughly 0.042 eV. No negative state was found to be stable in the gap.", "Counting from the valence-band top, the study from r²SCAN+rVV10's energies, in the same gap, has (+1/0) shallow, about 0.042 eV from the conduction-band bottom by a hydrogen-like model.", "At a charge of +1, it has 1 Ca at 2.31 Å and 2 Sr at 2.53 Å, where Te had 4 Ca at 3.16 to 3.22 Å and 2 Sr at 3.27 Å (of which 3 Ca are now 4.20 to 4.42 Å away), and lies 1.2 Å off the site.", "In HSE06 some of the charge is in a band at a charge of 0, so that state is left out.", "At a charge of −1 the extra electrons spread widely from each of the search's usual starting structures that settled in PBEsol, whose conduction band lies too low. So four distorted starting structures were relaxed again at a k-point where that band lies 0.60 eV higher. None gave a settled structure with those electrons localised in the gap. A DX centre isn't ruled out.", "These further numbers aren't settled. A state at a charge of 0 isn't counted, since some of the charge is in a band. If it is counted, then by HSE06's own states, at +1 and 0, (+1/0) lies 0.10 eV inside the conduction band. The energy of so spread an electron depends on the cell. At its one k-point, the perfect crystal's lowest empty level lies 0.28 eV above the conduction-band bottom, and the electron gains up to 0.08 eV by exchange with itself."], "on_the_method": {"known_error": "Twenty donors' levels were 0.13 eV from measured ones on average, but the eight deeper than 0.1 eV were 0.3 off and the worst 1.2."}}, "run_times": {"this_property": ["Our DFT code, r²SCAN single point, 2 runs (8 atoms): 9 s (32 k-points) and 18 s (128 k-points) on 4 vCPUs (AMD EPYC).", "Our DFT code, r²SCAN single point with band energies, 2 runs (8 atoms, 32 k-points): 10 s (bands at 15 k-points) and 16 s (bands at 63 k-points) on 4 vCPUs (AMD EPYC).", "Our DFT code, HSE06 single point with band energies (8 atoms, 45 k-points, bands at 1 k-point): 47 s on 16 vCPUs (Intel Xeon).", "Our DFT code, r²SCAN single point with band energies (8 atoms, 105 k-points, bands at 4 k-points): 10 s on 4 vCPUs (Intel Xeon).", "Our DFT code, r²SCAN DFPT Γ-point phonons, permittivity and Born charges with their ground state (8 atoms, 54 k-points, further k-points of its own for the field's response): 1.9 min on 16 vCPUs (Intel Xeon).", "pydefect, finite-size charge corrections, 11 runs: 2 to 4 s each on 4 vCPUs, summing to 25 s.", "Its runs, timed or not, include those on the perfect crystal, and the semilocal search for the defect's structures."]}}